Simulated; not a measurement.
{"formula": "Rb4OI2", "space_group": "I4/mmm", "property": "Bader charges", "method": {"name": "r²SCAN+rVV10, with Bader's analysis of the density", "program": "our DFT code", "known_error": "In our tests on over 100 crystals, our DFT code's and VASP's mean charges of an element differed by 0.01 e in the median, and by about 0.3 e at most, in perchlorates, where our DFT code's match a calculation with all the electrons."}, "notes": ["A Bader charge is not an oxidation state: in a salt it's usually smaller, and in an alloy it also counts how the atoms share the space.", "Our own script averages the atoms' charges, and gives any maximum of the density on a bond between two like atoms of a non-metal or metalloid to those atoms.", "The values leave out spin–orbit coupling.", "The remaining notes are on the crystal's structure and ground state.", "The gap in r²SCAN+rVV10 is typically 20 to 30% too narrow, by our tests."], "structure": {"cell": {"a": 5.489, "c": 18.059}, "sites": [["Rb", "4c", 0, 0.5, 0], ["Rb", "4e", 0, 0, 0.1486], ["O", "2a", 0, 0, 0], ["I", "4e", 0, 0, 0.3548]], "relaxed_in": "r²SCAN+rVV10", "starting_structure": "a calculated one from the Materials Project"}, "values": {"mean_charges_e": {"Rb": 0.79, "O": -1.51, "I": -0.82}, "mean_basin_volumes_Å3": {"Rb": 29.4, "O": 20.4, "I": 62.5}}, "ground_state": {"method": "r²SCAN+rVV10", "program": "our DFT code", "energy_above_hull_meV_per_atom": 0, "magnetic_order": "none"}, "notes_on_the_results": {"notes": ["The basins leave out 3% of the cell, where the density is under 0.001 electrons per bohr³."]}, "run_times": {"this_property": ["Our DFT code, r²SCAN+rVV10 single point with Bader charges (7 atoms, 147 k-points): 18 s on 4 vCPUs (Intel Xeon)."]}}